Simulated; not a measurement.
{"formula": "TiOF", "space_group": "P4_12_12", "property": "magnetic ground state among collinear orders", "method": {"name": "r²SCAN+U (U = 1.4 eV on Ti)", "program": "dft", "known_error": "On oxides and halides with a U in our tests, it told rightly whether a magnet has a net moment or is an antiferromagnet in 158 of 184, missed measured ordered moments by 0.3 μB on average, and gave an order to 10 of 11 that really have none. Its competing phases and elements may have used any of our builds. Put on one zero, their energies agreed within 0.13 meV per atom in nine of ten, but about one magnetic run in fifty ended in another state."}, "notes": ["The moments are spins alone, and a site's is that within a sphere whose radius is about 0.4 of its atom's shortest bond.", "A U can give moments to a compound with one d electron that really has none, as it does the metal SrVO₃, and VO₂, whose ions really pair."], "caution": "Some of these results are doubtful; see the notes after them.", "structure": {"cell": {"a": 4.686, "c": 6.414}, "sites": [["Ti", "4a", 0.0357, 0.0357, 0], ["O", "4a", 0.3127, 0.3127, 0], ["F", "4a", 0.7058, 0.7058, 0]], "relaxed_in": "r²SCAN+U (U = 1.4 eV on Ti)", "starting_structure": "a calculated one from the Open Quantum Materials Database"}, "values": {"magnetic_order": "ferromagnetic", "kind_of_order_is_decided_in_this_method": true, "net_moment_μB_per_formula_unit": 1.0, "magnetisation_T": 0.33, "site_moments_μB": {"Ti": 0.67}, "list_of_orders": [{"order": "parallel spins", "energy_meV_per_magnetic_atom": 0}, {"order": "spins opposed in half of the Ti–Ti pairs at 3.24 Å, 1/4 at 3.90 Å and 1/4 at 4.69 Å", "energy_meV_per_magnetic_atom": 2.5}, {"order": "spins opposed in half of the Ti–Ti pairs at 3.24 Å, 1/4 at 3.90 Å and none at 4.69 Å", "energy_meV_per_magnetic_atom": 2.7}, {"order": "spins opposed in half of the Ti–Ti pairs at 3.24 Å, 3/4 at 3.90 Å and half at 4.69 Å", "energy_meV_per_magnetic_atom": 2.9}, {"order": "spins opposed in all of the Ti–Ti pairs at 3.24 Å, half at 3.90 Å and none at 4.69 Å", "energy_meV_per_magnetic_atom": 5.5}]}, "ground_state": {"method": "r²SCAN+U", "program": "dft", "energy_above_hull_meV_per_atom": 23}, "notes_on_the_results": {"notes": ["By their coarse meshes of k-points, the list's energies can be several meV off.", "The crystal lies 23 meV per atom above another structure of this formula, one from our own calculations in space group Pmn2_1.", "This is the lowest state found from 18 collinear starts. The list's distances and energies, per Ti, are from rougher runs with fewer k-points, on the structure relaxed from parallel spins. With the two compared states relaxed and with the full k-points, the best other state of short period (spins opposed in half of the pairs at 3.24 Å, 1/4 at 3.90 Å and none at 4.69 Å) lies 1.5 meV per Ti higher. An order that turns over less often, as with two layers up and two down, or unevenly, as with one spin in four, lies closer to parallel spins, at +1.0 meV per Ti with the full k-points, but isn't counted as the best other state. The list leaves out further states, from +5.6 up.", "The electrons with a U may settle in several states, and this is the lowest that a search found in this cell."]}}